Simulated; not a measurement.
{"formula": "In9Ga2Bi", "space_group": "P4/mmm", "property": "relaxed structure and formation energy", "method": {"name": "r²SCAN", "program": "dft", "known_error": "On alloys and other crystals with few anions or none in our tests, it missed measured formation enthalpies by 0.05 eV per atom and volumes by 1.5% on average. Its competing phases and elements may have used any of our builds. Put on one zero, their energies agreed within 0.13 meV per atom in nine of ten, but about one magnetic run in fifty ended in another state."}, "notes": ["The hull is built from a list of measured and predicted phases of these elements, in the same method. Most of those were relaxed by a learned potential and then loosely by DFT, which in a few left the potential's cell as it was.", "Without spin–orbit coupling, which lowers free atoms of Tl, Pb, Bi and Po, the cohesive energy is too high.", "The states at the Fermi level are averaged over about 0.1 eV.", "A label such as In1 counts that element's sites, in the structure's order.", "The formation energy is relative to tetragonal In, α-Ga and rhombohedral Bi.", "Our list of phases has no other structure of this formula, so none was compared."], "caution": "Some of these results are doubtful; see the notes after them.", "structure": {"cell": {"a": 4.783, "c": 13.443}, "sites": [["In", "1a", 0, 0, 0], ["In", "2e", 0, 0.5, 0.5], ["In", "2g", 0, 0, 0.3374], ["In", "4i", 0, 0.5, 0.1794], ["Ga", "2h", 0.5, 0.5, 0.3448], ["Bi", "1c", 0.5, 0.5, 0]], "relaxed_in": "r²SCAN", "before_relaxation": {"source": "a calculated one from the Alexandria database", "space_group": "P4/mmm", "cell": {"a": 4.545, "c": 15.383}, "sites": [["In", "1a", 0, 0, 0], ["In", "2e", 0, 0.5, 0.5], ["In", "2g", 0, 0, 0.3389], ["In", "4i", 0, 0.5, 0.1779], ["Ga", "2h", 0.5, 0.5, 0.3417], ["Bi", "1c", 0.5, 0.5, 0]]}}, "values": {"formation_energy_eV_per_atom": 0.06, "energy_above_hull_meV_per_atom": 87, "cohesive_energy_eV_per_atom": 2.4, "band_gap_eV": 0.0, "states_at_fermi_level_per_eV_per_atom": 0.45, "unenhanced_sommerfeld_coefficient_mJ_per_K2_per_mol_of_atoms": 1.07, "density_g_per_cm3": 7.46, "volume_Å3_per_atom": 25.63, "magnetic_order": "none", "formation_energy_with_spin_orbit_eV_per_atom": 0.059, "band_gap_with_spin_orbit_eV": 0.0, "states_at_fermi_level_with_spin_orbit_per_eV_per_atom": 0.46, "dimensions_of_bonding": 3, "is_polar": false, "nearest_neighbours_Å": {"In–Ga": 3.17, "In–In": 3.2, "In–Bi": 3.38}, "neighbours": {"In1": "4 Bi at 3.38 Å and 8 In at 3.40 Å [cuboctahedron]", "In2": "4 Ga at 3.17 Å and 8 In (4 at 3.24 and 4 at 3.38 Å) [cuboctahedron]", "In3": "8 In (4 at 3.20 and 4 at 3.24 Å) and 4 Ga at 3.38 Å [cuboctahedron]", "In4": "8 In (2 at 3.20, 4 at 3.38 and 2 at 3.40 Å), 2 Ga at 3.27 Å and 2 Bi at 3.40 Å [cuboctahedron]", "Ga": "12 In (4 at 3.17, 4 at 3.27 and 4 at 3.38 Å) [cuboctahedron]", "Bi": "12 In (4 at 3.38 and 8 at 3.40 Å) [cuboctahedron]"}, "lowest_mixture_of_other_formulas": [{"formula": "In", "space_group": "Cmce", "share_of_atoms": 0.667, "formation_energy_eV_per_atom": -0.019, "lies_below_the_elements_reference": true, "structure_is_by_analogy": true}, {"formula": "InBi", "space_group": "F-43m", "share_of_atoms": 0.167, "formation_energy_eV_per_atom": -0.087, "structure_is_from": "the Materials Project"}, {"formula": "Ga", "share_of_atoms": 0.167}], "energy_above_that_mixture_meV_per_atom": 87}, "notes_on_the_results": {"notes": ["DFT reaches this structure both by itself and after a learned potential has taken the relaxation's first steps. No distortion of lower symmetry was looked for, except any that an order of spins or orbitals brings, so the crystal may be unstable against one.", "The values with spin–orbit coupling rest on a further run, with no atom moved. All the others leave it out. The coupling's change in the states at the Fermi level is only rough, above all near a band's edge, since its tetrahedra aren't corrected for the bands' curvature.", "In a separate calculation of its elastic constants at 0 K, a strain lowered the structure's energy, so it came out mechanically unstable. These values are for it undistorted.", "The crystal's relaxation moved far from the starting structure.", "The InBi in the mixture lies 63 meV per atom below a measured form, which is in space group P4/nmm (COD 9008957).", "No moments survive from a start with parallel spins."]}, "run_times": {"relaxation_and_ground_state": ["The learned potential PET-MAD, first guess at the structure, which DFT may not use (12 atoms): 18 s on 4 vCPUs (AMD EPYC).", "r²SCAN single point, 4 runs (12 atoms): from 10 s (100 k-points, light settings) to 13 s (100 k-points, spin-polarised, light settings) on 4 vCPUs (AMD EPYC), summing to 49 s.", "r²SCAN relaxation, 4 runs (12 atoms): from 13 s (128 k-points, 5 steps) to 34 s (144 k-points, 18 steps) on 16 vCPUs (AMD EPYC), summing to 83 s.", "r²SCAN relaxation, 2 runs (12 atoms, 50 k-points, 4 steps): 15 s each on 4 vCPUs (AMD EPYC).", "r²SCAN single point with band energies (12 atoms, 128 k-points, bands at 102 k-points): 13 s on 16 vCPUs (AMD EPYC).", "r²SCAN single point with density of states (12 atoms, 72 k-points, 576-point k-mesh for the density of states): 10 s on 16 vCPUs (AMD EPYC).", "r²SCAN+SOC single point with density of states (12 atoms, 72 k-points, 576-point k-mesh for the density of states): 26 s on 16 vCPUs (AMD EPYC).", "Together these used 42 vCPU-minutes."]}}